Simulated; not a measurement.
{"formula": "MnPd2O6", "space_group": "P-31m", "property": "surface energy and band edges", "of": {"face": "(0 0 0 1)", "termination": "3 O, with MnPd2 at 0.96 Å beneath it as cut"}, "method": {"name": "r²SCAN+rVV10 on a slab, with HSE06 for the band edges that are marked so", "program": "dft", "known_error": "Magnets with a gap are untested, and on ten faces of other crystals ionisation energies were on average 0.8 eV too low in r²SCAN and 0.4 eV off in HSE06, and up to 1.7 and 1.1 too low."}, "notes": ["The slab was started in the crystal's magnetic order, and no other was tried at the face.", "Layers, chains or molecules can stay where the learned potential left them, with forces under the limit, so the outer atoms' moves are unsure.", "The moments are sizes, for each element's outermost atoms, however deep those lie. Each is within a sphere whose radius is about 0.4 of its atom's shortest bond, so a change in that bond at the face changes the value by that alone.", "The cut breaks no bond between nearest neighbours.", "The slab's atoms weren't shaken in DFT, so any distortion that orders the orbitals at the face may have been missed. In our tests with a U on six faces whose ions have a choice of orbitals, shaking lowered two surface energies, by 12 and 23%.", "The slab is bare and stoichiometric. A learned potential (PET-OMat) chose its cut and starting positions, from which r²SCAN+rVV10 relaxed it, with its middle held. A reconstruction may have been missed.", "The remaining notes are on the crystal's structure and ground state.", "Without a U, the gap in r²SCAN+rVV10 of a compound with moments on an open d shell can be several times too narrow.", "r²SCAN+rVV10 can choose the wrong magnetic order, or give one to a crystal that really has none."], "caution": "The crystal's structure or ground state is in some doubt; see the notes after the results.", "structure": {"cell": {"a": 5.163, "c": 4.27}, "sites": [["Mn", "1a", 0, 0, 0], ["Pd", "2c", "1/3", "2/3", 0], ["O", "6k", 0.3208, 0, 0.2256]], "relaxed_in": "r²SCAN+rVV10", "starting_structure": "a calculated one from the Alexandria database", "slab": {"atoms": 45, "thickness_A": 21.3, "surface_cell": {"a": 5.16, "b": 5.16, "gamma": 120.0}}}, "values": {"surface_energy_J_per_m2": 0.22, "cleavage_energy_meV_per_A2": 26.8, "ionisation_energy_eV": 7.86, "electron_affinity_eV": 6.69, "ionisation_energy_hse06_eV": 8.94, "electron_affinity_hse06_eV": 6.35, "gap_at_face_eV": 1.17, "tensile_surface_stress_averaged_over_directions_N_per_m": 0.3, "outer_atoms_move_out_from_slab_middle_A": {"O": 0.01}, "moment_within_spheres_of_topmost_atoms_μB": {"Mn": 2.55}, "their_moment_within_spheres_in_the_crystal_μB": {"Mn": 2.55}}, "ground_state": {"method": "r²SCAN+rVV10", "program": "dft", "energy_above_hull_meV_per_atom": 70, "magnetic_order": "ferromagnetic", "kind_of_order_is_decided_in_this_method": false}, "notes_on_the_results": {"notes": ["The remaining notes are on the crystal's structure and ground state.", "The magnetic order is undecided, since the lowest states are too close to rank with confidence.", "The gap depends on the order: in r²SCAN+rVV10 and on the same k-points, another state, with opposed spins and no net moment, has a gap that is 0.20 eV wider."]}, "run_times": {"this_property": ["The learned potential PET-OMat, first guess at the structure, which DFT may not use (9 atoms): 11 s on 4 vCPUs (AMD EPYC).", "The learned potential PET-OMat, screening and relaxations of candidate slabs (at most 96 atoms, 13 faces): 3.7 min on 16 vCPUs (Intel Xeon).", "r²SCAN+rVV10 relaxation in a fixed cell, 2 runs (16 k-points, spin-polarised, cell with vacuum): 8 s (27 atoms, 4 steps) and 12 s (45 atoms, 2 steps) on 16 vCPUs (AMD EPYC).", "r²SCAN+rVV10 single point, 3 runs (spin-polarised): from 6 s (9 atoms, 96 k-points) to 25 s (27 atoms, 16 k-points, cell with vacuum) on 4 vCPUs (Intel Xeon), summing to 51 s.", "r²SCAN+rVV10 single point (45 atoms, 16 k-points, spin-polarised, cell with vacuum): 12 s on 16 vCPUs (AMD EPYC).", "r²SCAN+rVV10 single point with band energies (45 atoms, 16 k-points, bands at 12 k-points, spin-polarised, cell with vacuum): 54 s on 16 vCPUs (Intel Xeon).", "r²SCAN+rVV10 single point with band energies (9 atoms, 80 k-points, bands at 1 k-point, spin-polarised): 13 s on 4 vCPUs (Intel Xeon).", "HSE06 single point with band energies (9 atoms, 80 k-points, bands at 3 k-points, spin-polarised): 22 s on 16 vCPUs (AMD EPYC).", "HSE06 single point (27 atoms, 9 k-points, spin-polarised, cell with vacuum): 65 s on 16 vCPUs (AMD EPYC).", "Together these used 1.8 vCPU-hours."]}}